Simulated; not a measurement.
{"formula": "Sr5V2N6", "space_group": "C2/c", "property": "band gap", "method": {"name": "HSE06, without phonons or spin–orbit coupling, but for the values that name the coupling", "program": "dft", "known_error": "In our tests on 150 semiconductors to which it gave 1 to 4 eV, HSE06 missed the measured gap by 0.3 eV on average, and was up to about 1 eV too narrow in ionic ones."}, "notes": ["HSE06's band edges were sought on its k-mesh, at points where the ground state's bands lie at or near their edges, and where its own levels pointed to a narrower gap. So a place that symmetry doesn't fix is usually taken from those bands, and is only rough.", "Coordinates of k are in the reciprocal axes of the conventional cell."], "structure": {"cell": {"a": 10.336, "b": 6.545, "c": 13.633, "beta": 101.55}, "sites": [["Sr", "4e", 0, 0.1175, 0.25], ["Sr", "8f", 0.069, 0.2404, 0.9977], ["Sr", "8f", 0.1575, 0.4137, 0.7172], ["V", "8f", 0.2245, 0.3632, 0.4263], ["N", "8f", 0.0605, 0.4476, 0.3719], ["N", "8f", 0.1504, 0.0498, 0.642], ["N", "8f", 0.2267, 0.0647, 0.4346]], "relaxed_in": "r²SCAN", "starting_structure": "a calculated one from the Alexandria database"}, "values": {"band_gap_eV": 1.2, "gap_type": "indirect", "valence_top_at": "near k = (0.58, 0, 0.27)", "conduction_bottom_at": "near k = (0, 0.17, 0)", "least_direct_gap_eV": 1.31, "least_direct_gap_at": "near k = (0, 0.11, 0)", "band_gap_with_spin_orbit_eV": 1.2}, "ground_state": {"method": "r²SCAN", "program": "dft", "energy_above_hull_meV_per_atom": 66, "band_gap_eV": 0.48, "magnetic_order": "none"}, "notes_on_the_results": {"notes": ["Spin–orbit coupling doesn't change the gap in r²SCAN on this structure, and so is taken not to change HSE06's."]}, "run_times": {"this_property": ["HSE06 single point with band energies (26 atoms, 36 k-points, bands at 9 k-points): 35 s on 32 vCPUs (AMD EPYC).", "r²SCAN+SOC single point with band energies (26 atoms, 36 k-points, with a search for the band edges over many further k-points): 37 s on 16 vCPUs (AMD EPYC).", "Together these used 29 vCPU-minutes.", "Of these, the runs added for a study of the band edges with spin–orbit coupling (methods run: r²SCAN+SOC) used 9.9 vCPU-minutes.", "A calculation may also rest on runs that weren't added for it."]}}